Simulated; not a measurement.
{"title": "First ligand exchange, on hydroxylated monoclinic HfO₂(-111), with 2.3 terminal OH and 2.3 bridging OH per nm²: ZrCp(NMe₂)₃ binds at O–H and loses NMe₂ as HNMe₂", "sort": "first ligand exchange", "process": "Steps of this sort occur in a precursor's half-cycle of atomic layer deposition. These molecules and this surface are one of many combinations that were calculated for comparison, and need not be a working process.", "equation": "O–H* + ZrCp(NMe₂)₃ → O–Zr(C₅H₅)(NMe₂)₂* + HNMe₂", "notation": "A star marks what is bound to the surface. Cp is cyclopentadienyl and NMe₂ is dimethylamido.", "surface": "hydroxylated monoclinic HfO₂(-111), with 2.3 terminal OH and 2.3 bridging OH per nm²", "molecules": ["ZrCp(NMe₂)₃, (cyclopentadienyl)tris(dimethylamido)zirconium", "HNMe₂, dimethylamine"], "series": [{"series": "on several surfaces: ZrCp(NMe₂)₃ binds at X–H and loses NMe₂ as HNMe₂", "what_changes": "the surface", "here": "hydroxylated monoclinic HfO₂(-111), with 2.3 terminal OH and 2.3 bridging OH per nm²"}, {"series": "on hydroxylated monoclinic HfO₂(-111), with 2.3 terminal OH and 2.3 bridging OH per nm²: M(C₅H₅)(NMe₂)₃ binds at O–H and loses NMe₂ as HNMe₂", "what_changes": "the central atom M", "here": "Zr"}, {"series": "on hydroxylated monoclinic HfO₂(-111), with 2.3 terminal OH and 2.3 bridging OH per nm²: a precursor of Zr binds at O–H and loses NMe₂ as HNMe₂", "what_changes": "the rest of the precursor", "here": "ZrCp(NMe₂)₃"}, {"series": "on hydroxylated monoclinic HfO₂(-111), with 2.3 terminal OH and 2.3 bridging OH per nm²: ZrCp(NMe₂)₃ loses one NMe₂ after another, the first as it arrives from the gas", "what_changes": "the number of ligands already lost", "here": 0}], "method": {"slab": "The slab was cut from the bulk crystal, with 3 trilayers, of which the lowest is held. Water was split on it, at places that were sought with the learned potential PET-MAD and ranked in r²SCAN+rVV10. Its back has the same ending, which is held too. The cell has r²SCAN+rVV10's own lattice constants. A terminal OH can lean over to bridge two Hf at almost no change of energy, so an adsorbate can move it. On the like face of ZrO₂ every OH is bridging. For this record DFT relaxed all but the 45 held atoms of the slab's 126 (Hf₃₆H₁₂O₇₈), in a periodic cell of 11.87 by 12.09 Å at 114° (1.31 nm²) that is 30 Å high.", "dft": "Plane-wave PAW DFT in our DFT code, with a cutoff of 540 eV (around which the plane waves fade out), the Γ point alone, Gaussian smearing of 0.01 eV and a dipole correction. Each gas is one molecule in a box, at the same cutoff. Structures were converged on r²SCAN+rVV10's own forces, to 0.03 eV/Å unless a doubt says otherwise, by our optimiser, in which a learned potential only chooses the next point. Each energy is then a single point with a search for lower electronic states, magnetic ones included. The values in HSE06-D3(BJ), rev-vdW-DF2, RPBE and ωB97M-V are such single points on r²SCAN+rVV10's structures, and not those methods' own minima or saddles. RPBE has no dispersion term, so can put a state that dispersion binds, as it does a large adsorbed molecule, far too high.", "search": "Paths were searched with the potential PET-MAD (PET-MAD-S 1.6, learned from r²SCAN without spin), with D3(BJ) added. From 26 choices of reacting atoms it relaxed 224 poses with the bonds half made, tried to climb from 32 of them to saddles, and drove the bonds from 20 other starts, and found 37 paths, repeats included. The choices were of these sorts: at an OH bonded to one Hf, with that group's own hydrogen; at an OH bonded to two Hf, with that group's own hydrogen; at an OH bonded to two Hf, with the proton of a neighbour, an OH bonded to one Hf; at an OH bonded to one Hf, with the proton of a neighbour, an OH bonded to two Hf; at an O atom bonded to three Hf, with the proton of a neighbour, an OH bonded to two Hf; at an O atom bonded to three Hf, with the proton of a neighbour, an OH bonded to one Hf; at an OH bonded to one Hf, with that group's own hydrogen, from a start that also touches an O atom bonded to three Hf; at an OH bonded to two Hf, with that group's own hydrogen, from a start that also touches an OH bonded to one Hf; and 2 more. A second learned potential made 192 further searches for saddles and relaxed 200 poses of the adsorbed gas. The path that is given began as the second potential's proposal. One of the lowest paths was then tried in DFT. A lower path, or another reaction altogether, may exist. Any barrier between the gas and the path's start wasn't searched for in DFT.", "zero_point_terms": "They are harmonic, from the vibrations of 17 atoms at and around the reacting bonds, with all the others held. Each is for r²SCAN+rVV10's own states, and needn't suit a method whose value is between others. None is given for a value whose free molecule isn't wholly among those atoms.", "warnings": "The optimiser's points go through the program's interface for dynamics, which can warn of a trajectory's energy whenever the search jumps to an unrelated structure. A real change of electronic state at a given structure shows against its single point, and is then listed as a doubt."}, "known_errors": ["This sort of step missed our check against measurements. Against 4 measured apparent activation energies, of silanes with silica's OH and of water with Al–CH₃, with zero-point terms added, r²SCAN+rVV10 was off by 0.27 eV on average (31% of their mean size), and too low in 2. On the same structures the error was 0.26 eV (30%) in HSE06-D3(BJ), 0.28 eV (33%) in rev-vdW-DF2, 0.48 eV (56%) in RPBE. Of 5 differences over 0.3 eV between those cases, r²SCAN+rVV10 had the right sign in 3, and was off by 0.45 eV (55%) on average. One reference was measured in supercritical CO₂, and one is our slope through two measured rates. No barrier of a metal precursor, or on a nitride, was checked. As a rough test of energies, one molecule's ligand exchanges in r²SCAN+rVV10 released this share of a whole cycle's measured heat, which includes the film's condensation: 72% for Al₂O₃.", "In 97 random steps of this kind, searched with one potential, a second search with twice the tries found a path more than 0.1 eV lower, or one with no barrier, in 16, where barriers averaged 0.9 eV. Three slower ones hadn't ended, and neither search can find a mechanism that wasn't among its routes.", "On our structures, mostly of non-metals, VASP's single points repeated 133 of r²SCAN+rVV10's barriers to 0.008 eV on average (1% of their mean size), and 159 reaction energies to 0.012 eV (1%). A finer k-mesh moved such values by under 0.01 eV on average (under 1%), and by 0.17 eV at most.", "Energies are electronic ones, extrapolated to no smearing, with no zero-point, thermal or entropy terms and no spin–orbit coupling. They hold for this slab and coverage, and the slab's size wasn't varied for this case."], "doubts": ["Some of these results are doubtful; see the notes after them."], "reacting_bonds": {"site_and_mechanism": "at an OH bonded to one Hf, with the proton of a neighbour, an OH bonded to two Hf", "bonds_to_form": ["H118–N148", "Zr127–O121"], "bonds_to_break": ["O115–H118"], "pairs_that_the_search_drew_together": ["H124–O115"], "bonds_free_to_break_or_stay": ["Zr127–N148", "O121–H124"]}, "outcome": "No barrier was found along this path. DFT followed it downhill to the reacted state. It starts 0.69 eV below the reactants apart, with the gas's nearest atom 2.5 Å from one of the surface's. That took a rough scan of the bonds' lengths out of a shallow minimum, which rose by no more than 0.01 eV. The gas can also stay whole, as the adsorbed complex, and the barrier from that is unknown. The path's largest rise is from the path's end to the products apart.", "values": [{"quantity": "barrier from the path's start to its end", "definition": "No saddle was found, in r²SCAN+rVV10. The other methods didn't test that.", "eV": {"r²SCAN+rVV10": 0.0}}, {"quantity": "largest rise", "definition": "Each method's own largest rise from one state to a later one, between the reactants and the products, among the states that it calculated, but for the adsorbed complex. In r²SCAN+rVV10 it's from the path's end to the products apart.", "eV": {"r²SCAN+rVV10": 0.87, "HSE06-D3(BJ)": 0.8, "rev-vdW-DF2": 0.75, "RPBE": 0.3, "ωB97M-V": 0.93}, "agreement": "The slab's 4 methods with dispersion span 0.18 eV, or 21% of r²SCAN+rVV10's value.", "zero_point_term_to_add_eV": {"r²SCAN+rVV10": -0.1}}, {"quantity": "adsorption energy", "definition": "The energy of the adsorbed complex less that of the reactants apart. It's negative where the gas binds, before it reacts. Only places near the reacting sites were searched.", "eV": {"r²SCAN+rVV10": -1.49, "HSE06-D3(BJ)": -1.62, "rev-vdW-DF2": -1.0, "RPBE": 1.66, "ωB97M-V": -1.58}, "agreement": "The slab's 4 methods with dispersion agree on the sign, and span 0.62 eV, or 42% of r²SCAN+rVV10's value. RPBE, without dispersion, has the opposite sign to r²SCAN+rVV10."}, {"quantity": "reaction energy", "definition": "The energy of the products apart less that of the reactants apart. It's negative where the step releases energy. The surface after was relaxed from this path's end, and may not be in its lowest form.", "eV": {"r²SCAN+rVV10": -0.91, "HSE06-D3(BJ)": -1.15, "rev-vdW-DF2": -0.73, "RPBE": 0.07, "ωB97M-V": -0.94}, "agreement": "The slab's 4 methods with dispersion agree on the sign, and span 0.42 eV, or 46% of r²SCAN+rVV10's value. RPBE, without dispersion, has the opposite sign to r²SCAN+rVV10."}, {"quantity": "reaction energy to the lowest product found", "definition": "The same equation's energy, to the lowest product of a separate search over sites and conformers, which a learned potential proposed and DFT relaxed. No path to that product was calculated. This case's series take this value. Its route or site, before it relaxed: at an OH bonded to one Hf, with that group's own hydrogen. In it O121 is bonded to Zr127 and Hf97.", "eV": {"r²SCAN+rVV10": -3.24, "HSE06-D3(BJ)": -3.43, "rev-vdW-DF2": -2.69, "RPBE": -0.53, "ωB97M-V": -3.46}, "agreement": "The slab's 4 methods with dispersion agree on the sign, and span 0.77 eV, or 24% of r²SCAN+rVV10's value. RPBE, without dispersion, has the same sign as r²SCAN+rVV10."}, {"quantity": "reaction energy before anything leaves", "definition": "The energy of the path's end less that of the reactants apart.", "eV": {"r²SCAN+rVV10": -1.77, "HSE06-D3(BJ)": -1.95, "rev-vdW-DF2": -1.48, "RPBE": 0.3, "ωB97M-V": -1.87}, "agreement": "The slab's 4 methods with dispersion agree on the sign, and span 0.47 eV, or 27% of r²SCAN+rVV10's value. RPBE, without dispersion, has the opposite sign to r²SCAN+rVV10."}, {"quantity": "desorption energy of what leaves", "definition": "The energy of the products apart less that of the path's end. It includes the surface's relaxation afterwards, and no barrier to it was searched for.", "eV": {"r²SCAN+rVV10": 0.87, "HSE06-D3(BJ)": 0.8, "rev-vdW-DF2": 0.75, "RPBE": -0.23, "ωB97M-V": 0.93}, "agreement": "The slab's 4 methods with dispersion agree on the sign, and span 0.18 eV, or 21% of r²SCAN+rVV10's value. RPBE, without dispersion, has the opposite sign to r²SCAN+rVV10.", "zero_point_term_to_add_eV": {"r²SCAN+rVV10": -0.1}}], "notes": ["DFT's first path had no barrier, and ended on the surface, before anything left, at -1.77 eV from the reactants apart in r²SCAN+rVV10. It then tried the proposed paths whose products the potential put lower. That gave a path whose saddles and end reach -1.29 eV, and whose last energy, with any further reactions, is -0.91 eV. It was less sound or not clearly better, so this record gives the first. The first's last energy is -0.91 eV."], "states": {"about": "All of these are r²SCAN+rVV10's, unless a key names another method. An atom's number is its place in the cell, and a bonded neighbour is any atom within about 1.3 times the sum of the covalent radii, which at a saddle can be a mere contact. Energies count from the surface before the step, with any arriving gas far away. Stiff vibrations are the harmonic ones above 1300 cm⁻¹, of the atoms around the reacting bonds alone. A slab's gap and edges are those of the whole thin slab at its k-points, surface states and underside included, so they aren't the material's own. Where a molecule has no bound empty level, its LUMO is a state of its box. The dipole is the whole cell's, and is positive where its positive end is on top.", "in_order": [{"state": "the surface before the step", "is": "a minimum", "lengths_Å": {"O115–H118": 0.99, "H124–O115": 3.28, "O121–H124": 0.96}, "stiff_vibrations_per_cm": [3172, 3842], "bonded_neighbours_Å": {"O115": "H118 0.99, Hf108 2.12, Hf92 2.17", "H118": "O115 0.99", "O121": "H124 0.96, Hf97 2.03", "H124": "O121 0.96"}, "bader_charges_e": {"O115": -1.32, "H118": 0.63, "O121": -1.25, "H124": 0.57}, "gap_eV": {"r²SCAN+rVV10": 4.86, "HSE06-D3(BJ)": 5.98}, "band_edges_from_the_vacuum_eV": {"r²SCAN+rVV10": {"highest_filled": -7.01, "lowest_empty": -2.15}, "HSE06-D3(BJ)": {"highest_filled": -7.74, "lowest_empty": -1.76}}, "dipole_e_Å": 0.01}, {"state": "the arriving gas", "is": "a molecule of ZrC₁₁H₂₃N₃", "lengths_Å": {"Zr127–N148": 2.07}, "bonded_neighbours_Å": {"Zr127": "N157 2.06, N139 2.06, N148 2.07, C131 2.54, C132 2.56, C130 2.57, C129 2.59, C128 2.59", "N148": "C147 1.44, C149 1.45, Zr127 2.07"}, "bader_charges_e": {"Zr127": 2.31, "N148": -1.25}, "homo_lumo_gap_eV": {"r²SCAN+rVV10": 3.54, "HSE06-D3(BJ)": 4.41}}, {"state": "the adsorbed complex", "is": "a minimum off the path, the lowest that was found with the gas whole, which may lie at another site", "energy_eV": -1.49, "lengths_Å": {"Zr127–N148": 2.09, "N157–Hf108": 2.33, "Zr127–O115": 2.56}, "bonded_neighbours_Å": {"Hf108": "O95 2.06, O82 2.14, O87 2.17, O110 2.18, O113 2.19, O115 2.25, N157 2.33", "O115": "H118 1.00, Hf92 2.20, Hf108 2.25, Zr127 2.56", "Zr127": "N139 2.07, N148 2.09, N157 2.41, C128 2.53, C132 2.53, C131 2.55, C129 2.58, C130 2.59, O115 2.56", "N148": "C149 1.45, C147 1.45, Zr127 2.09", "N157": "C158 1.47, C156 1.48, Hf108 2.33, Zr127 2.41"}, "bader_charges_e": {"Hf108": 2.71, "O115": -1.34, "Zr127": 2.33, "N148": -1.2, "N157": -1.25, "sum over the atoms from the gas": 0.09}, "gap_eV": {"r²SCAN+rVV10": 3.21, "HSE06-D3(BJ)": 4.12}, "dipole_e_Å": 0.37, "other_bonds_since_the_reactants": "Hf108–N157 and O115–Zr127 formed"}, {"state": "the path's start", "is": "no minimum, but the point from which DFT's free relaxation began, as the potential's search placed it", "energy_eV": -0.69, "lengths_Å": {"H118–N148": 3.54, "Zr127–O121": 4.04, "O115–H118": 0.99, "H124–O115": 3.31, "Zr127–N148": 2.06, "O121–H124": 0.96}}, {"state": "the path's end", "is": "a minimum", "energy_eV": -1.77, "lengths_Å": {"H118–N148": 1.03, "Zr127–O121": 2.28, "O115–H118": 1.86, "H124–O115": 3.81, "Zr127–N148": 2.45, "O121–H124": 0.97}, "bonded_neighbours_Å": {"O115": "Hf92 1.99, Hf108 1.99", "H118": "N148 1.03", "O121": "H124 0.97, Hf97 2.14, Zr127 2.28", "H124": "O121 0.97", "Zr127": "N139 2.05, N157 2.10, N148 2.45, O121 2.28, C129 2.52, C130 2.53, C131 2.53, C132 2.53, C128 2.55, C140 2.83", "N148": "H118 1.03, C149 1.47, C147 1.48, Zr127 2.45"}, "bader_charges_e": {"O115": -1.28, "H118": 0.46, "O121": -1.31, "H124": 0.59, "Zr127": 2.35, "N148": -1.13}, "gap_eV": {"r²SCAN+rVV10": 3.22, "HSE06-D3(BJ)": 4.13}, "dipole_e_Å": 0.56}, {"state": "the surface after the step", "is": "a minimum", "lengths_Å": {"Zr127–O121": 2.09, "H124–O115": 3.74, "O121–H124": 0.98}, "stiff_vibrations_per_cm": [3408], "bonded_neighbours_Å": {"O115": "Hf108 1.97, Hf92 1.98", "O121": "H124 0.98, Zr127 2.09, Hf97 2.17", "H124": "O121 0.98", "Zr127": "N139 2.03, N157 2.04, O121 2.09, C131 2.53, C130 2.53, C132 2.55, C129 2.55, C128 2.57, C140 2.86"}, "bader_charges_e": {"O115": -1.26, "O121": -1.31, "H124": 0.61, "Zr127": 2.34}, "gap_eV": {"r²SCAN+rVV10": 3.7, "HSE06-D3(BJ)": 4.62}, "band_edges_from_the_vacuum_eV": {"r²SCAN+rVV10": {"highest_filled": -5.11, "lowest_empty": -1.41}, "HSE06-D3(BJ)": {"highest_filled": -5.69, "lowest_empty": -1.07}}, "dipole_e_Å": 0.71}, {"state": "the leaving gas", "is": "a molecule of C₂H₇N", "lengths_Å": {"H118–N148": 1.01}, "bonded_neighbours_Å": {"H118": "N148 1.01", "N148": "H118 1.01, C147 1.45, C149 1.45"}, "bader_charges_e": {"H118": 0.34, "N148": -1.03}, "homo_lumo_gap_eV": {"r²SCAN+rVV10": 5.14, "HSE06-D3(BJ)": 5.59}}]}, "structures": {"about": "Positions in Å of the reacting groups and the atoms that hold them, with the vacuum along +z. The slab is periodic in its plane, so two bonded atoms may be printed a cell apart. The minima and saddles are r²SCAN+rVV10's.", "the path's start": "Hf92 7.73 5.35 14.52; Hf97 8.25 9.28 14.83; Hf108 5.00 7.14 15.04; O115 6.68 6.39 16.11; H118 7.18 7.14 16.52; O121 7.91 8.72 16.75; H124 8.60 8.74 17.43; Zr127 7.34 9.13 20.73; C128 5.94 10.87 19.42; C129 6.20 11.42 20.70; C130 5.52 10.64 21.66; C131 4.84 9.60 20.97; C132 5.10 9.75 19.58; H133 6.32 11.24 18.48; H134 6.81 12.29 20.92; H135 5.52 10.79 22.72; H136 4.24 8.83 21.43; H137 4.74 9.10 18.79; C138 9.39 10.94 18.94; N139 9.10 9.90 19.90; C140 10.35 9.44 20.50; H141 9.90 11.80 19.41; H142 10.07 10.58 18.15; H143 8.48 11.31 18.46; H144 10.90 10.27 20.97; H145 11.02 9.00 19.74; H146 10.17 8.69 21.27; C147 8.24 6.47 19.67; N148 7.05 7.21 20.05; C149 5.87 6.40 19.85; H150 8.38 5.57 20.29; H151 8.19 6.14 18.62; H152 9.14 7.08 19.78; H153 5.76 6.10 18.79; H154 5.92 5.47 20.44; H155 4.97 6.93 20.16; C156 8.33 9.84 23.48; N157 7.89 8.72 22.68; C158 7.71 7.53 23.47; H159 9.30 9.64 23.97; H160 7.61 10.08 24.29; H161 8.46 10.74 22.87; H162 8.64 7.25 23.99; H163 6.95 7.67 24.26; H164 7.40 6.70 22.84", "the path's end": "Hf92 7.68 5.41 14.59; Hf97 8.25 9.31 14.80; Hf108 5.07 7.11 15.08; O115 6.64 6.33 16.02; H118 7.00 7.33 17.55; O121 8.24 9.08 16.92; H124 9.21 8.98 16.95; Zr127 7.74 9.55 19.10; C128 6.40 11.54 18.24; C129 6.81 11.84 19.56; C130 6.15 10.97 20.45; C131 5.34 10.10 19.69; C132 5.51 10.45 18.32; H133 6.75 12.03 17.34; H134 7.50 12.63 19.84; H135 6.26 10.95 21.53; H136 4.72 9.31 20.07; H137 5.00 9.94 17.50; C138 10.13 11.83 18.90; N139 9.55 10.52 19.02; C140 10.57 9.49 18.94; H141 10.73 12.10 19.79; H142 10.81 11.89 18.04; H143 9.37 12.59 18.75; H144 11.32 9.59 19.74; H145 11.11 9.51 17.98; H146 10.13 8.49 19.06; C147 7.78 6.23 18.99; N148 6.87 7.32 18.57; C149 5.47 6.89 18.74; H150 7.72 6.09 20.07; H151 7.52 5.30 18.47; H152 8.81 6.49 18.73; H153 5.31 5.93 18.24; H154 5.22 6.78 19.80; H155 4.81 7.64 18.31; C156 9.19 9.20 21.90; N157 8.15 8.75 21.00; C158 7.16 8.04 21.77; H159 9.72 8.36 22.36; H160 8.76 9.79 22.73; H161 9.91 9.83 21.39; H162 7.58 7.15 22.26; H163 6.73 8.67 22.57; H164 6.33 7.70 21.14"}, "notes_on_the_results": {"doubts": ["This path's product lies 2.3 eV above the lowest that was found in r²SCAN+rVV10, so the rise to it is this path's alone, and the step's may be far lower."]}, "run_times": ["search for the step's paths with the learned potential PET-MAD and D3(BJ) (164 atoms): 5,029 s on 16 vCPUs (Intel Xeon).", "first guesses at the step's saddles with the learned potential PET-MAD and D3(BJ) (164 atoms): 966 s on 16 vCPUs (AMD EPYC).", "searches for saddles and their ends with a learned potential, and not DFT, 3 runs (164 atoms): 36 to 493 s each on one shared H100.", "turning groups about their bonds, with no energies: 4 s on 4 vCPUs (AMD EPYC).", "relaxations with a learned potential, and not DFT, 2 runs (154 to 164 atoms): 51 to 80 s each on one shared H100.", "checks of the proposed structures with the learned potential PET-MAD and D3(BJ), 2 runs (164 atoms): 138 to 4,364 s each on 8 vCPUs (AMD EPYC).", "r²SCAN+rVV10 relaxation in our DFT code, with the learned potential PET-MAD choosing the steps, 11 runs (126 to 164 atoms): 46 to 584 s each on 16 vCPUs (AMD EPYC, Intel Xeon).", "r²SCAN+rVV10 single point in our DFT code, with a search for lower electronic states, 16 runs (126 to 164 atoms): 105 to 652 s each on 16 vCPUs (AMD EPYC, Intel Xeon).", "r²SCAN+rVV10 relaxation of a molecule in our DFT code, with the learned potential PET-MAD choosing the steps (38 atoms): 38 s on 16 vCPUs (AMD EPYC).", "r²SCAN+rVV10 single point of a molecule in our DFT code, with a search for lower electronic states (38 atoms): 39 s on 16 vCPUs (AMD EPYC).", "r²SCAN+rVV10 search for saddles and their ends in our DFT code, with the learned potential PET-MAD choosing the steps, 2 runs (164 atoms): 1,190 to 25,182 s each on 16 vCPUs (Intel Xeon).", "search for the lowest product with the learned potential PET-MAD and D3(BJ) (164 atoms): 561 s on 16 vCPUs (Intel Xeon).", "r²SCAN+rVV10 relaxation of a molecule in our DFT code, with the learned potential PET-MAD choosing the steps, 4 runs (10 atoms): 17 to 59 s each on 8 vCPUs (AMD EPYC, Intel Xeon).", "r²SCAN+rVV10 single point of a molecule in our DFT code, with a search for lower electronic states, 4 runs (10 atoms): 19 to 65 s each on 8 vCPUs (AMD EPYC, AMD EPYC 9755, Intel Xeon).", "rev-vdW-DF2 single point in our DFT code, with a search for lower electronic states, 2 runs (126 to 154 atoms): 72 to 193 s each on 16 vCPUs (AMD EPYC, Intel Xeon).", "RPBE single point in our DFT code, with a search for lower electronic states, 2 runs (126 to 154 atoms): 60 to 81 s each on 16 vCPUs (AMD EPYC).", "HSE06-D3(BJ) single point in our DFT code, with a search for lower electronic states (154 atoms): 1,512 s on 16 vCPUs (Intel Xeon).", "ωB97M-V single point in our DFT code, with a search for lower electronic states (154 atoms): 2,939 s on 16 vCPUs (Intel Xeon).", "rev-vdW-DF2 single point of a molecule in our DFT code, with a search for lower electronic states (38 atoms): 43 s on 16 vCPUs (Intel Xeon).", "RPBE single point of a molecule in our DFT code, with a search for lower electronic states (38 atoms): 23 s on 16 vCPUs (Intel Xeon).", "HSE06-D3(BJ) single point of a molecule in our DFT code, with a search for lower electronic states (38 atoms): 10 s on one H200.", "ωB97M-V single point of a molecule in our DFT code, with a search for lower electronic states (38 atoms): 20 s on one H200.", "rev-vdW-DF2 single point of a molecule in our DFT code, with a search for lower electronic states, 2 runs (10 atoms): 20 to 59 s each on 8 vCPUs (Intel Xeon).", "RPBE single point of a molecule in our DFT code, with a search for lower electronic states, 2 runs (10 atoms): 12 to 25 s each on 8 vCPUs (Intel Xeon).", "HSE06-D3(BJ) single point of a molecule in our DFT code, with a search for lower electronic states, 2 runs (10 atoms): 25 to 46 s each on 8 vCPUs (Intel Xeon).", "ωB97M-V single point of a molecule in our DFT code, with a search for lower electronic states, 2 runs (10 atoms): 109 to 119 s each on 8 vCPUs (Intel Xeon).", "HSE06-D3(BJ) single point in our DFT code, with a search for lower electronic states (126 atoms): 18 s on one H200.", "ωB97M-V single point in our DFT code, with a search for lower electronic states (126 atoms): 56 s on one H200.", "rev-vdW-DF2 single points on 3 structures in our DFT code, with a search for lower electronic states (164 atoms): 430 s on 16 vCPUs (Intel Xeon).", "RPBE single points on 3 structures in our DFT code, with a search for lower electronic states (164 atoms): 822 s on 16 vCPUs (Intel Xeon).", "HSE06-D3(BJ) single points on 3 structures in our DFT code, with a search for lower electronic states (164 atoms): 3,880 s on 16 vCPUs (Intel Xeon).", "ωB97M-V single points on 3 structures in our DFT code, with a search for lower electronic states (164 atoms): 7,430 s on 16 vCPUs (AMD EPYC).", "r²SCAN+rVV10 force constants by finite differences in our DFT code, 10 runs (38 to 164 atoms): 457 to 4,446 s each on 16 vCPUs (AMD EPYC, Intel Xeon, Intel Xeon 6975P-C).", "r²SCAN+rVV10 force constants by finite differences in our DFT code, 2 runs (10 atoms): 382 to 384 s each on 8 vCPUs (Intel Xeon).", "rev-vdW-DF2 single points on 4 structures in our DFT code, with a search for lower electronic states (164 atoms): 1,670 s on 16 vCPUs (Intel Xeon).", "RPBE single points on 4 structures in our DFT code, with a search for lower electronic states (164 atoms): 743 s on 16 vCPUs (Intel Xeon).", "HSE06-D3(BJ) single points on 4 structures in our DFT code, with a search for lower electronic states (164 atoms): 104 s on one H100.", "ωB97M-V single points on 4 structures in our DFT code, with a search for lower electronic states (164 atoms): 225 s on one H100."]}